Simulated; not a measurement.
{"formula": "La2CoGa4Sn2", "space_group": "I4/mmm", "property": "electric field gradients and quadrupole couplings", "method": {"name": "r²SCAN", "program": "dft", "known_error": "In our tests on 74 crystals, none a known magnet or with a U, 83 quadrupole couplings lay typically 10% from the measured ones, but small ones can be far off, and in four salts with nearly degenerate d orbitals Fe's Mössbauer splittings were mostly 1.6 to 3 times too large."}, "notes": ["The gradients are for atoms at rest. Vzz is the tensor's principal value of largest size. A coupling is the size of eQVzz/h, for the isotope's tabulated quadrupole moment Q (Stone, IAEA, INDC(NDS)-0833, 2021).", "Spin–orbit coupling is left out, which can move the gradients at and beside Sn. In our tests it moved some heavy elements' by next to nothing, and Bi's in Bi₂Se₃ by over half.", "The remaining notes are on the crystal's structure and ground state.", "r²SCAN puts the magnetic metals Cr, Fe and Co too low in energy beside many of their compounds, so one that has been made can seem unstable, most of all where that element is among its competing phases."], "caution": "Some of these results are doubtful; see the notes after them.", "values": {"sites": {"La": {"Vzz_1e21_V_per_m2": -1.68, "asymmetry": 0.08, "isotope": "139La", "quadrupole_coupling_size_MHz": 8.39, "highest_NQR_line_MHz": 1.8}, "Co": {"Vzz_1e21_V_per_m2": 0.59, "asymmetry": 0.12, "isotope": "59Co", "quadrupole_coupling_size_MHz": 6.01, "highest_NQR_line_MHz": 1.29}, "Ga": {"Vzz_1e21_V_per_m2": 1.4, "asymmetry": 0.37, "Vzz_axis": "along c", "isotope": "69Ga", "quadrupole_coupling_size_MHz": 5.78, "highest_NQR_line_MHz": 2.96}, "Sn": {"Vzz_1e21_V_per_m2": 0.56, "asymmetry": 0.71}}}, "structure": {"cell": {"a": 6.515, "c": 9.132}, "sites": [["La", "4d", 0, 0.5, 0.25], ["Co", "2a", 0, 0, 0], ["Ga", "8h", 0.2715, 0.2715, 0], ["Sn", "4e", 0, 0, 0.2839]], "relaxed_in": "r²SCAN", "starting_structure": "a calculated one from the Alexandria database"}, "ground_state": {"method": "r²SCAN", "program": "dft", "energy_above_hull_meV_per_atom": 113, "magnetic_order": "antiferromagnetic"}, "notes_on_the_results": {"notes": ["By Löwdin's projections, Ga's p orbital along the axis of Vzz holds 0.67 electrons, and the two across it 0.70 each on average. These counts move charge from anions to cations, so they compare only between sites with like neighbours, and to about 0.03 electron. In our tests an imbalance of under 0.2 electron followed the gradient poorly.", "At La, Co and Sn, a coarser mesh of k-points may change the gradient by up to a quarter, or by 0.04 × 10²¹ V/m² where it is small.", "The gradients are those of the magnetic state, whose order, uneven filling of the orbitals or slight distortion can give a site a gradient or an asymmetry that the structure's symmetry forbids. Where it makes a site's atoms differ, the largest is given. Vzz runs from +1.35 to +1.40 at Ga. An NQR line leaves out the hyperfine field of that order, which would split it.", "The remaining notes are on the crystal's structure and ground state.", "Only some starts reach its moments, and DFT often gives such a metal moments that the real one lacks, so this one's may not be real."]}, "run_times": {"this_property": ["r²SCAN single point with electric field gradients, 2 runs (18 atoms, spin-polarised): 37 s (256 k-points) and 96 s (500 k-points) on 16 vCPUs (AMD EPYC).", "r²SCAN single point (18 atoms, 256 k-points, spin-polarised): 68 s on 16 vCPUs (AMD EPYC).", "Together these used 54 vCPU-minutes."]}}